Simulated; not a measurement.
{"formula": "Ag2CuHgCl6", "space_group": "P1", "property": "effective masses", "method": {"name": "r²SCAN+rVV10 without spin–orbit coupling or phonons, as the bare bands' conductivity masses, averaged over each edge's carriers at 300 K", "program": "The DFT code and BoltzTraP2 26.3.1"}, "notes": ["A carrier's mass is the harmonic mean over directions.", "The distance to the next band is the least at one k-point, among the states within 0.1 eV of the edge.", "Spin–orbit coupling on its heavy atoms can change the masses markedly.", "The moments are held in their order, which a real crystal may have lost at 300 K. Another order, even of nearly the same energy, can halve or double a heavy mass.", "Values are capped at 50 mₑ. A heavier mass is only rough, and the interpolation's noise can make it far too light.", "The remaining notes are on the crystal's structure and ground state.", "r²SCAN binds monovalent Cu in halides too weakly against divalent Cu and the metal, by 0.3 to 0.5 eV for each Cu atom in our tests against measurement. So it makes the real CuCl, CuBr and CuI unstable, and halides with less Cu too stable.", "Without a U, the gap in r²SCAN+rVV10 of a compound with moments on an open d shell can be several times too narrow.", "r²SCAN+rVV10 can choose the wrong magnetic order, or give one to a crystal that really has none."], "caution": "Some of these results are doubtful; see the notes after them.", "values": {"electron_mass_mₑ": 8.2, "electron_masses_by_direction_mₑ": {"at 7° from [1−10]": 3.3, "at 7° from [110]": 21, "at 5° from the normal to the ab plane": "over 50"}, "electron_density_of_states_mass_mₑ": 5.9, "effective_density_of_conduction_states_at_300_K_per_cm3": 3.6e+20, "distance_to_the_next_conduction_band_of_its_spin_eV": 1.65, "hole_mass_mₑ": 5.9, "hole_masses_by_direction_mₑ": {"at 11° from [101]": 2.7, "normal to the ac plane": 13, "at 9° from [10−1]": 17}, "hole_density_of_states_mass_mₑ": 6.1, "effective_density_of_valence_states_at_300_K_per_cm3": 3.8e+20, "distance_to_the_next_valence_band_of_its_spin_eV": 0.02}, "structure": {"cell": {"a": 6.485, "b": 6.714, "c": 6.73, "alpha": 65.84, "beta": 64.73, "gamma": 63.81}, "sites": [["Ag", "1a", 0, 0, 0], ["Ag", "1a", 0.4409, 0.5234, 0.5405], ["Cu", "1a", 0.763, 0.6309, 0.8279], ["Hg", "1a", 0.255, 0.1482, 0.3206], ["Cl", "1a", 0.0375, 0.8903, 0.4162], ["Cl", "1a", 0.1161, 0.3964, 0.9169], ["Cl", "1a", 0.4199, 0.8559, 0.7224], ["Cl", "1a", 0.5168, 0.361, 0.2192], ["Cl", "1a", 0.6769, 0.8489, 0.0556], ["Cl", "1a", 0.8452, 0.3905, 0.6187]], "relaxed_in": "r²SCAN+rVV10", "starting_structure": "a calculated one from the Alexandria database"}, "ground_state": {"method": "r²SCAN+rVV10", "program": "dft", "energy_above_hull_meV_per_atom": 36, "magnetic_order": "antiferromagnetic"}, "notes_on_the_results": {"notes": ["Electrons: 3.26 mₑ at 7° from [1−10], 21.0 at 7° from [110] and 110 at 5° from the normal to the ab plane, with a harmonic mean of 8.25. Their density-of-states mass, with all bands and valleys, is 5.91 mₑ. At the edge's own wavevector, the next band of its spin lies 2.26 eV higher. Among the states within 0.1 eV of the edge, that vertical distance falls to about 1.65 eV.", "The gap of these bands, 0.70 eV, is well under HSE06's, 2.05, but HSE06 can overstate the gaps of such compounds, so either may be the nearer.", "The magnetic cell is twice as large as the crystal's primitive cell. That folds the bands, so the next band can be the same one, brought from another wavevector.", "The remaining notes are on the crystal's structure and ground state.", "The crystal's relaxation moved far from the starting structure."], "on_the_method": {"known_error": "We have no test on magnets or on bands as narrow as its electrons' and holes', whose masses depend strongly on the functional, and whose real carriers often hop as small polarons."}}, "run_times": {"this_property": ["r²SCAN+rVV10 single point with band energies, 5 runs (20 atoms, 108 k-points, spin-polarised): from 2.4 min (bands at 64 k-points) to 6.2 min (bands at 320 k-points) on 16 vCPUs, summing to 18 min.", "BoltzTraP2, band interpolation and Boltzmann transport (20 atoms, 16 bands, 443 irreducible k-points): 7 s on 4 vCPUs (Intel Xeon).", "Together these used 4.8 vCPU-hours."]}}